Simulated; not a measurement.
{"formula": "TlZnGaBr4", "space_group": "P2_1/m", "property": "electric field gradients and quadrupole couplings", "method": {"name": "r²SCAN+rVV10", "program": "dft", "known_error": "In our tests on 74 crystals, 83 quadrupole couplings of various elements lay typically 10% from the measured ones, and within 25% four times in five, though small ones can be far off."}, "notes": ["The gradients are for atoms at rest. Vzz is the tensor's principal value of largest size. A coupling is the size of eQVzz/h, for the isotope's tabulated quadrupole moment Q (Stone, IAEA, INDC(NDS)-0833, 2021). A site's number counts its element's sites in the structure's order.", "Spin–orbit coupling is left out, which can move the gradients at and beside Tl. In our tests it moved some heavy elements' by next to nothing, and Bi's in Bi₂Se₃ by over half.", "We haven't compared a gradient at Tl with measurement, so the known error doesn't cover it.", "The remaining notes are on the crystal's structure and ground state.", "Without spin–orbit coupling, the gap in r²SCAN+rVV10 of a halide of Tl or Pb is typically about 10% too narrow.", "With spin–orbit coupling a gap in r²SCAN+rVV10 is usually too narrow, so it needn't be nearer the real one than the gap without."], "values": {"sites": {"Tl": {"Vzz_1e21_V_per_m2": -5.41, "asymmetry": 0.07}, "Zn": {"Vzz_1e21_V_per_m2": -0.48, "asymmetry": 0.5, "isotope": "67Zn", "quadrupole_coupling_size_MHz": 1.41, "highest_NQR_line_MHz": 0.405}, "Ga": {"Vzz_1e21_V_per_m2": 2.41, "asymmetry": 0.2, "isotope": "69Ga", "quadrupole_coupling_size_MHz": 9.96, "highest_NQR_line_MHz": 5.01}, "Br1": {"Vzz_1e21_V_per_m2": 21.1, "asymmetry": 0.41, "Vzz_axis": "towards a neighbouring Zn", "isotope": "79Br", "quadrupole_coupling_size_MHz": 158, "highest_NQR_line_MHz": 81.0}, "Br2": {"Vzz_1e21_V_per_m2": 21.3, "asymmetry": 0.17, "Vzz_axis": "towards a neighbouring Zn", "isotope": "79Br", "quadrupole_coupling_size_MHz": 159, "highest_NQR_line_MHz": 79.8}, "Br3": {"Vzz_1e21_V_per_m2": 14.0, "asymmetry": 0.15, "Vzz_axis": "towards a neighbouring Zn", "isotope": "79Br", "quadrupole_coupling_size_MHz": 105, "highest_NQR_line_MHz": 52.5}}}, "structure": {"cell": {"a": 6.919, "b": 7.279, "c": 9.013, "beta": 108.9}, "sites": [["Tl", "2e", 0.2586, 0.25, 0.0678], ["Zn", "2e", 0.7893, 0.25, 0.6964], ["Ga", "2e", 0.2278, 0.25, 0.5471], ["Br", "2e", 0.585, 0.25, 0.4249], ["Br", "2e", 0.5811, 0.25, 0.8632], ["Br", "4f", -0.0168, 0.0089, 0.2449]], "relaxed_in": "r²SCAN+rVV10", "starting_structure": "a calculated one from the Alexandria database"}, "ground_state": {"method": "r²SCAN+rVV10", "program": "dft", "energy_above_hull_meV_per_atom": 62, "magnetic_order": "none"}, "notes_on_the_results": {"notes": ["By Löwdin's projections, Br1's p orbital along the axis of Vzz holds 1.74 electrons, and the two across it 1.87 each on average; Br2's p orbital along the axis of Vzz holds 1.75 electrons, and the two across it 1.87 each on average; Br3's p orbital along the axis of Vzz holds 1.79 electrons, and the two across it 1.82 each on average. These counts move charge from anions to cations, so they compare only between sites with like neighbours, and to about 0.03 electron. In our tests an imbalance of under 0.2 electron followed the gradient poorly."]}, "run_times": {"this_property": ["r²SCAN+rVV10 single point with electric field gradients (14 atoms, 100 k-points): 14 s on 16 vCPUs (Intel Xeon).", "r²SCAN+rVV10 single point (14 atoms, 100 k-points): 15 s on 16 vCPUs (Intel Xeon).", "Together these used 7.7 vCPU-minutes."]}}